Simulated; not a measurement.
{"formula": "Li2V2SeS3", "space_group": "P3m1", "property": "effective masses", "method": {"name": "r²SCAN without spin–orbit coupling or phonons, as the bare bands' conductivity masses, averaged over each edge's carriers at 300 K", "program": "The DFT code and BoltzTraP2 26.3.1", "known_error": "We have no test on magnets, whose masses depend strongly on the functional."}, "notes": ["A carrier's mass is the harmonic mean over directions.", "The distance to the next band is the least at one k-point, among the states within 0.1 eV of the edge.", "The masses are averaged over magnetic domains.", "The moments are held in their order, which a real crystal may have lost at 300 K. Another order, even of nearly the same energy, can halve or double a heavy mass.", "Values are capped at 50 mₑ. A heavier mass is only rough, and the interpolation's noise can make it far too light.", "The magnetic cell is 4 times as large as the crystal's primitive cell. That folds the bands, so the next band can be the same one, brought from another wavevector.", "The remaining notes are on the crystal's structure and ground state.", "A non-collinear magnetic order, of which none was calculated, may be lower.", "r²SCAN can choose the wrong magnetic order, or give one to a crystal that really has none."], "caution": "Some of these results are doubtful; see the notes after them.", "values": {"electron_mass_mₑ": 2.9, "electron_masses_by_direction_mₑ": {"in the ab plane": 1.9, "along c": "over 50"}, "electron_density_of_states_mass_mₑ": 3.0, "effective_density_of_conduction_states_at_300_K_per_cm3": 1.3e+20, "distance_to_the_next_conduction_band_of_its_spin_eV": 0.28, "hole_mass_mₑ": 2.3, "hole_masses_by_direction_mₑ": {"in the ab plane": 1.6, "along c": 23}, "hole_density_of_states_mass_mₑ": 3.5, "effective_density_of_valence_states_at_300_K_per_cm3": 1.7e+20, "distance_to_the_next_valence_band_of_its_spin_eV": 0.1}, "structure": {"cell": {"a": 3.356, "c": 12.825}, "sites": [["Li", "1a", 0, 0, 0], ["Li", "1a", 0, 0, 0.4897], ["V", "1a", 0, 0, 0.2425], ["V", "1a", 0, 0, 0.7302], ["Se", "1b", "1/3", "2/3", 0.8553], ["S", "1b", "1/3", "2/3", 0.618], ["S", "1c", "2/3", "1/3", 0.1283], ["S", "1c", "2/3", "1/3", 0.3561]], "relaxed_in": "r²SCAN", "starting_structure": "a calculated one from the Open Quantum Materials Database"}, "ground_state": {"method": "r²SCAN", "program": "dft", "energy_above_hull_meV_per_atom": null, "magnetic_order": "antiferromagnetic"}, "notes_on_the_results": {"notes": ["Electrons: 1.94 mₑ in the ab plane and 91 along c, with a harmonic mean of 2.88. Their density-of-states mass, with all bands and valleys, is 3.01 mₑ. At the edge's own wavevector, the next band of its spin lies 0.30 eV higher. Among the states within 0.1 eV of the edge, that vertical distance falls to about 0.28 eV.", "The gap of these bands, 0.19 eV, is well under HSE06's, 1.07, but HSE06 can overstate the gaps of such compounds, so either may be the nearer.", "The real crystal may be a metal, without these band edges.", "The remaining notes are on the crystal's structure and ground state.", "In its magnetic order, a distortion shifts atoms by up to 0.01 Å, which is averaged out in the structure that is given.", "Calculated moments can open a gap as narrow as this crystal's in one that is really a metal, as r²SCAN's do in TaSe₂, though a real gap may also be wider."]}, "run_times": {"this_property": ["r²SCAN single point with band energies (32 atoms, 80 k-points, bands at 36 k-points, spin-polarised): 4.5 min on 4 vCPUs (Intel Xeon).", "r²SCAN single point with band energies, 4 runs (32 atoms, 80 k-points, spin-polarised): from 3.5 min (bands at 248 k-points) to 9.4 min (bands at 320 k-points) on 16 vCPUs (Intel Xeon), summing to 24 min.", "BoltzTraP2, band interpolation and Boltzmann transport (32 atoms, 14 bands, 457 irreducible k-points): 6 s on 4 vCPUs (Intel Xeon).", "Together these used 6.6 vCPU-hours."]}}